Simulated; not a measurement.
{"film": "amorphous In–Ga–Zn oxide (In:Ga:Zn = 1:3:6)", "defect": "one added H", "series": "Added H atoms in amorphous In–Ga–Zn oxide (In:Ga:Zn = 1:3:6), from site to site", "method": "Plane-wave PAW DFT in our DFT code, at the one k-point (¼, ¼, ¼) and at the film's own fixed lattice. r²SCAN found the structures, with the middle of a smooth cutoff at 330 eV in the searches and then at 540 eV. HSE06, DD-PBE0 and HISS are single points at those structures, at 510 eV. DD-PBE0 has 1/ε∞ = 0.288 of exact exchange, by the film's calculated ε∞, and HISS is a double range-separated hybrid. An even number of electrons was relaxed without spin, and then tested for a lower magnetic state in r²SCAN, but in the hybrids only at saddles with a narrow gap. \"HSE06, relaxed\" is no single point, but has each structure converged again in HSE06. At each charge DFT relaxed starting structures about the site, and for a full shell that stayed there a learned potential proposed more. The lowest form at the site was taken, which needn't be the lowest in the cell. Where hops were searched, it then settled, step by step, into any lower minimum that it reaches with its electrons kept, either over less than 0.2 eV or, if that minimum is no hop away, by a way no higher than its lowest hop. Values are for the settled form unless they say otherwise. H was searched throughout one sphere, of radius 3.5 Å about an O, so its forms lie at different places. At +1 it's a hydroxyl. At −1 it was searched as H⁻ on metal, and separately as a hydroxyl beside two electrons that metals trap within 4.2 Å of the H, and a level takes the lower of those in each method unless it says otherwise. That second search mostly began by drawing two metals together as the O between them made way. It had no learned potential, hops or settling, so how fast its form arises is unknown, and charge 0 wasn't started from it. A hop moves an O or H by over 1.5 Å to another site, or changes what an H is bonded to. It keeps any trapped electrons at every minimum and saddle on its way, and in r²SCAN has a barrier back of at least 0.15 eV. Its barrier is r²SCAN's highest saddle over the start, with no zero-point energy or correction for images. Where it has several, those within 0.1 eV of that one were tested too, and some lower ones, as where its prefactor is large. Its rate adds the waiting time over any of them that lengthens the wait by a quarter or more in some method. An untested one may still be the slowest. A rate is along that one way, and counts no time in any minimum but the start. A hop's end may fall further. A single hop may be undone, so these aren't the activation energies of diffusion. Climbing-image nudged elastic bands (NEBs) ran towards the likeliest neighbouring minima. A saddle was sought at each hump, and any that converged was relaxed down both sides, until saddles, or NEBs with no hump, joined the two ends, or a few rounds had run. The lowest hops found are given, with each sort of end in turn. Rates are from harmonic transition-state theory with quantum modes and no thermal expansion, times Skodje and Truhlar's tunnelling factor for a parabolic barrier. A prefactor is one saddle's rate divided by exp(−barrier/kT), so it includes the zero-point energy, which the barrier leaves out. Every method's rate has r²SCAN's prefactor, in which any other mode within 15 cm⁻¹ of zero counts as 15. The modes are the whole cell's, at the lower cutoff. Structures and charges are r²SCAN's. In, Ga and Zn count as bonded to O within 2.65, 2.35 and 2.5 Å, and to H within 2.45, 2.2 and 2.25. A bond to O is broken or made if it passes that by 0.15 Å on both sides. Coordinates are in Å from the O, the vacant site, the H or the middle of two H.", "film's_making": "The film is modelled by 8 cubic, periodic and stoichiometric cells of 154 atoms, with no surface and no hydrogen of their own. A learned potential cooled each from a melt, at 10 K/ps from 1,900 to 700 K, at no pressure. r²SCAN relaxed the cells to zero pressure, though a cube keeps a shear stress of about 1 GPa, and aged them: it put a vacancy (neutral, and +2) or a proton at each O, or a hydride beside each metal atom, relaxed, undid that and relaxed again, and kept any form that was over 0.04 eV lower with no O–O or metal–metal bond. A wider search can still find lower ones. A sputtered or ALD film isn't made so, and its structure may differ.", "known_errors": "At 34 sites r²SCAN's search was repeated with twice the effort and another seed. Of their 50 lowest barriers, 37 stayed within 0.05 eV. The rest moved by a median of 24%, and three several-fold, mostly as the defect began in another form. At the full cutoff and with opposite finite differences, 12 hops' r²SCAN prefactors moved by 0.08 of a decade (root mean square; 20%), but the harmonic approximation itself wasn't tested. Converged again in cells eight times as large, in r²SCAN at the lower cutoff, 61 barriers moved by 0.10 eV (root mean square; 12% of their mean), and most where the defect rearranges the film widely. Nine more had saddles whose filled level lay over r²SCAN's conduction edge or within 0.3 eV of it, and at least four of those ionised. Even with their electrons kept at the defect, the nine fell by 25% on average (17% in HSE06 at those structures), and two by over 75%. At the same structures, 31 r²SCAN barriers differed in VASP by 0.05 eV (root mean square; 6%). Against the RPA at the same structures, 36 barriers of defects with H were on average 12% lower in r²SCAN, and 7 to 8% in HSE06 and DD-PBE0, while HISS's scattered by 12%. For 24 of bare vacancies, the root mean square difference was 5% in HSE06 and DD-PBE0, 10% in r²SCAN and 14% in HISS. ", "lab_check": "We found no measurement of single hops in a film, or of H⁻'s, so only H⁺'s long-range diffusion was tested. For H⁺ in crystalline In₂O₃, HSE06's diffusivity at 450 °C was 6 times the measured one, within our bar of 30 times, but its activation energy was 44% (0.21 eV) too high, which misses our bar of 25%. In amorphous InGaZnO₄, HSE06's diffusivity (a geometric mean of eight cells) was off from four measured ones by a factor of 12 (from the logarithms' root mean square), within the bar of 30, being about 12 times too low at 100 °C and 19 times too high at 400. Its activation energy was 54% (0.44 eV) over the slope through those four, which misses the bar of 25%, and the other methods' were 46 to 68% over. The search was widened after the first comparison, in which HSE06 had a factor of 14 and 61%. The four are from one study, by way of a later paper's figure, of films rich in H whose ratio we took to be 1:1:1, and don't lie on one line: deuterium's slope up to 200 °C is 0.89 eV, and H's from 300 °C is 1.29. In crystalline ZnO, where we set no bar as measured slopes disagree, HSE06's diffusivity at 300 °C was about 85 times two measured ones, which traps may lower. Models of films' anneals and transistors' drift that were built on like calculations have missed their tests against measurements.", "cell": {"atoms": "In7 Ga21 Zn42 O84", "side_Å": 12.48, "film's_density_g/cm³": 5.44}, "site": "cell 8, site 78, an O that was chosen at random, apart from its cell's others", "charges": [{"charge": "+1", "start": {"hydrogen_is": "a hydroxyl", "hydrogen": [{"nearest_O_Å": 0.991, "next_O_Å": 1.77, "between_those_O_Å": 2.75, "nearest_O's_metals": "Zn at 1.94 Å (4 O), Zn at 1.99 Å (5 O), Zn at 2.07 Å (5 O)", "Bader_charge_e": 0.62}]}, "search": "12 relaxations at neighbouring places, 18 NEBs and 23 saddles", "hops": [{"hop": "the proton moves to another O", "saddles_on_the_way": 3, "at_the_highest": "H turns on its O", "H_moves_Å": [3.3], "film's_change": {"furthest_move": "O by 0.88 Å", "move_over_0.5_Å": "1 O", "bonds_broken": "1 Zn–O"}, "saddle": {"its_unstable_mode_moves_most": "H", "hydrogen": [{"nearest_O_Å": 0.965, "next_O_Å": 2.37, "between_those_O_Å": 2.96, "nearest_O's_metals": "Zn at 1.90 Å (4 O), Zn at 1.91 Å (5 O)", "Bader_charge_e": 0.55}], "atoms_within_3.5_Å_of_the_moving_H_xyz": "H 0.00 0.00 0.00; O 0.89 -0.32 0.21; Zn 1.33 -0.94 -1.53; Zn -1.66 0.47 1.60; O -0.94 -0.53 -2.11; Zn 1.90 1.04 1.09; O -0.10 1.21 2.40; O -0.34 2.26 -1.90; O -0.81 -2.03 2.10; Zn -0.12 -3.03 0.54; O -1.84 2.39 0.73; Zn -2.81 -0.48 -1.24; O -2.97 -0.59 0.73; O 0.81 -2.81 -1.21; Zn -0.16 3.05 1.39; Ga -0.44 0.94 -3.20; O -1.80 -2.93 -0.50; O 3.18 1.30 -0.60"}, "end": {"hydrogen_is": "a hydroxyl", "hydrogen": [{"nearest_O_Å": 1.031, "next_O_Å": 1.58, "between_those_O_Å": 2.59, "nearest_O's_metals": "Ga at 1.89 Å (4 O), Zn at 2.09 Å (4 O), Zn at 2.11 Å (4 O)", "Bader_charge_e": 0.63}]}, "end_over_the_start_eV": {"r²SCAN": 0.55, "HSE06": 0.56, "DD-PBE0": 0.57, "HISS": 0.58, "HSE06, relaxed": 0.56}, "barrier_eV": {"r²SCAN": 0.72, "HSE06": 0.76, "DD-PBE0": 0.76, "HISS": 0.77, "HSE06, relaxed": 0.74}, "barrier's_range_across_methods": {"eV": 0.05, "percent_of_their_mean": 7}, "notes": ["It has no rates, as the start or the saddle has another imaginary mode, or the saddle none."]}, {"hop": "the proton moves to another O", "saddles_on_the_way": 2, "H_moves_Å": [3.55], "film's_change": {"furthest_move": "O by 0.91 Å", "move_over_0.5_Å": "2 O and 1 Zn", "bonds_broken": "3 Zn–O", "bonds_made": "1 Ga–O and 1 Zn–O"}, "saddle": {"its_unstable_mode_moves_most": "H", "hydrogen": [{"nearest_O_Å": 1.166, "next_O_Å": 1.24, "between_those_O_Å": 2.37, "nearest_O's_metals": "Zn at 1.90 Å (4 O), Zn at 1.91 Å (4 O), Zn at 2.23 Å (5 O)", "Bader_charge_e": 0.61}], "atoms_within_3.5_Å_of_the_moving_H_xyz": "H 0.00 0.00 0.00; O 0.30 -0.49 -1.01; O -0.62 0.70 0.82; Zn -1.85 -0.30 -0.44; Zn 1.78 0.69 -0.83; Ga -0.22 0.24 2.56; Zn -0.59 2.50 -0.32; O -1.35 -2.38 0.43; O 2.78 0.71 0.81; O -2.24 1.76 -1.00; Zn 0.37 -1.17 -2.79; O 1.31 2.64 -0.83; O 0.42 -1.48 2.70", "imaginary_wavenumber_cm⁻¹": 613}, "end": {"hydrogen_is": "a hydroxyl", "hydrogen": [{"nearest_O_Å": 0.963, "next_O_Å": 2.19, "between_those_O_Å": 2.72, "nearest_O's_metals": "Ga at 1.87 Å (4 O), Zn at 2.02 Å (4 O)", "Bader_charge_e": 0.57}]}, "end_over_the_start_eV": {"r²SCAN": 0.41, "HSE06": 0.44, "DD-PBE0": 0.44, "HISS": 0.42, "HSE06, relaxed": 0.44}, "barrier_eV": {"r²SCAN": 0.99, "HSE06": 0.98, "DD-PBE0": 0.99, "HISS": 1.04, "HSE06, relaxed": 0.98}, "barrier's_range_across_methods": {"eV": 0.06, "percent_of_their_mean": 6}, "zero-point_change_eV": -0.14, "rates": {"100 °C": {"prefactor_THz": 1000.0, "log10_of_the_rate_per_second": {"r²SCAN": 1.7, "HSE06": 1.7, "DD-PBE0": 1.6, "HISS": 0.9, "HSE06, relaxed": 1.7}, "range_in_decades": 0.8, "H's_rate_over_D's": 3.9}, "250 °C": {"prefactor_THz": 330.0, "log10_of_the_rate_per_second": {"r²SCAN": 5.0, "HSE06": 5.0, "DD-PBE0": 4.9, "HISS": 4.5, "HSE06, relaxed": 5.0}, "range_in_decades": 0.6, "H's_rate_over_D's": 2.6}, "400 °C": {"prefactor_THz": 190.0, "log10_of_the_rate_per_second": {"r²SCAN": 6.9, "HSE06": 6.9, "DD-PBE0": 6.8, "HISS": 6.5, "HSE06, relaxed": 6.9}, "range_in_decades": 0.5, "H's_rate_over_D's": 2.1}}}, {"hop": "the proton moves to another O", "saddles_on_the_way": 1, "H_moves_Å": [2.21], "film's_change": {"furthest_move": "O by 0.52 Å", "move_over_0.5_Å": "1 O", "bonds_broken": "1 Zn–O"}, "saddle": {"its_unstable_mode_moves_most": "H", "hydrogen": [{"nearest_O_Å": 1.223, "next_O_Å": 1.25, "between_those_O_Å": 2.47, "nearest_O's_metals": "Ga at 1.90 Å (4 O), Ga at 1.90 Å (4 O), Zn at 2.34 Å (4 O)", "Bader_charge_e": 0.6}], "atoms_within_3.5_Å_of_the_moving_H_xyz": "H 0.00 0.00 0.00; O 1.05 0.51 -0.36; O -1.02 -0.54 0.49; Zn -0.29 0.37 2.00; Zn -1.00 -1.60 -1.09; Ga 0.93 2.39 -0.09; O -0.25 2.31 1.33; Ga 2.76 -0.18 0.07; Zn 1.58 -0.36 -2.47; O 0.13 -1.51 -2.60; O 2.33 -1.52 1.24; O -2.40 1.55 -1.59; O 1.30 0.42 2.99; Zn -2.98 -0.58 1.51", "imaginary_wavenumber_cm⁻¹": 961}, "end": {"hydrogen_is": "a hydroxyl", "hydrogen": [{"nearest_O_Å": 0.977, "next_O_Å": 2.03, "between_those_O_Å": 2.99, "nearest_O's_metals": "Ga at 1.90 Å (4 O), Ga at 1.97 Å (4 O)", "Bader_charge_e": 0.59}]}, "end_over_the_start_eV": {"r²SCAN": 0.7, "HSE06": 0.78, "DD-PBE0": 0.8, "HISS": 0.82, "HSE06, relaxed": 0.77}, "barrier_eV": {"r²SCAN": 0.99, "HSE06": 1.04, "DD-PBE0": 1.07, "HISS": 1.13, "HSE06, relaxed": 1.04}, "barrier's_range_across_methods": {"eV": 0.14, "percent_of_their_mean": 13}, "zero-point_change_eV": -0.15, "rates": {"100 °C": {"prefactor_THz": 2700.0, "log10_of_the_rate_per_second": {"r²SCAN": 2.1, "HSE06": 1.4, "DD-PBE0": 1.0, "HISS": 0.2, "HSE06, relaxed": 1.4}, "range_in_decades": 1.9, "H's_rate_over_D's": 5.1}, "250 °C": {"prefactor_THz": 680.0, "log10_of_the_rate_per_second": {"r²SCAN": 5.3, "HSE06": 4.8, "DD-PBE0": 4.5, "HISS": 4.0, "HSE06, relaxed": 4.8}, "range_in_decades": 1.3, "H's_rate_over_D's": 3.1}, "400 °C": {"prefactor_THz": 340.0, "log10_of_the_rate_per_second": {"r²SCAN": 7.1, "HSE06": 6.7, "DD-PBE0": 6.5, "HISS": 6.1, "HSE06, relaxed": 6.7}, "range_in_decades": 1.0, "H's_rate_over_D's": 2.4}}}]}, {"charge": "−1", "start": {"hydrogen_is": "H on metal", "hydrogen": [{"nearest_O_Å": 2.577, "its_metals": "Zn at 1.69 Å (4 O), Zn at 1.91 Å (4 O), Zn at 2.00 Å (4 O)", "Bader_charge_e": -0.45}]}, "search": "22 relaxations at neighbouring places, 16 NEBs and 20 saddles", "ionising": "It can give electrons to the conduction band, as it becomes a hydroxyl. In r²SCAN the lowest such way found has its top 1.34 eV over the start. That is only an upper bound, and has no rate, since the band lies well over its true edge at this k-point.", "hops": [{"hop": "H moves among the metals", "saddles_on_the_way": 3, "H_moves_Å": [3.3], "film's_change": {"furthest_move": "O by 2.36 Å", "move_over_0.5_Å": "5 O and 1 Zn", "bonds_broken": "7 Zn–O", "bonds_made": "1 In–O and 5 Zn–O"}, "saddle": {"its_unstable_mode_moves_most": "H", "hydrogen": [{"nearest_O_Å": 2.302, "its_metals": "Zn at 1.55 Å (3 O), Ga at 2.20 Å (4 O)", "Bader_charge_e": -0.4}], "atoms_within_3.5_Å_of_the_moving_H_xyz": "H 0.00 0.00 0.00; Zn -1.19 -0.67 -0.75; Ga 0.46 0.30 2.13; O 0.36 1.91 1.24; Zn 2.16 0.32 -1.09; Zn -0.02 2.38 -0.66; O 1.65 -1.49 -1.34; O -1.62 1.61 -1.40; O -0.84 -2.63 -0.05; O 0.97 -1.49 2.13; O -1.24 0.09 2.94; O 1.88 2.32 -1.28; Ga -0.01 -2.95 1.56; O -2.89 -1.24 -1.42", "imaginary_wavenumber_cm⁻¹": 105}, "end": {"hydrogen_is": "H on metal", "hydrogen": [{"nearest_O_Å": 2.363, "its_metals": "Zn at 1.62 Å (4 O), Zn at 1.74 Å (3 O)", "Bader_charge_e": -0.48}]}, "end_over_the_start_eV": {"r²SCAN": 0.08, "HSE06": 0.09, "DD-PBE0": 0.06, "HISS": -0.05, "HSE06, relaxed": 0.1}, "barrier_eV": {"r²SCAN": 0.89, "HSE06": 0.98, "DD-PBE0": 0.99, "HISS": 1.03, "HSE06, relaxed": 0.99}, "barrier's_range_across_methods": {"eV": 0.14, "percent_of_their_mean": 14}, "zero-point_change_eV": -0.01, "rates": {"100 °C": {"prefactor_THz": 6.1, "log10_of_the_rate_per_second": {"r²SCAN": 0.7, "HSE06": -0.5, "DD-PBE0": -0.6, "HISS": -1.1, "HSE06, relaxed": -0.6}, "range_in_decades": 1.9, "H's_rate_over_D's": 1.0}, "250 °C": {"prefactor_THz": 6.5, "log10_of_the_rate_per_second": {"r²SCAN": 4.2, "HSE06": 3.3, "DD-PBE0": 3.2, "HISS": 2.9, "HSE06, relaxed": 3.3}, "range_in_decades": 1.3, "H's_rate_over_D's": 1.0}, "400 °C": {"prefactor_THz": 6.8, "log10_of_the_rate_per_second": {"r²SCAN": 6.1, "HSE06": 5.5, "DD-PBE0": 5.4, "HISS": 5.1, "HSE06, relaxed": 5.4}, "range_in_decades": 1.0, "H's_rate_over_D's": 1.0}}}, {"hop": "from H on metal to a hydroxyl", "saddles_on_the_way": 1, "H_moves_Å": [2.05], "film's_change": {"furthest_move": "O by 1.37 Å", "move_over_0.5_Å": "2 O and 1 Zn", "bonds_broken": "3 Zn–O", "bonds_made": "2 Zn–O"}, "saddle": {"its_unstable_mode_moves_most": "H", "hydrogen": [{"nearest_O_Å": 1.345, "next_O_Å": 2.69, "between_those_O_Å": 2.85, "nearest_O's_metals": "Zn at 1.95 Å (4 O), Zn at 1.99 Å (4 O), Zn at 2.06 Å (4 O), Zn at 2.43 Å (5 O)", "its_metals": "Zn at 1.79 Å (3 O), Zn at 2.14 Å (4 O), Zn at 2.23 Å (4 O)", "Bader_charge_e": 0.0}], "atoms_within_3.5_Å_of_the_moving_H_xyz": "H 0.00 0.00 0.00; O 0.35 -1.27 -0.27; Zn 0.72 1.62 0.20; Zn -0.02 -0.53 -2.08; Zn -2.02 0.72 0.59; O -1.94 -1.22 1.42; Zn -1.17 -2.47 -0.07; Zn 1.34 -2.11 1.33; O -1.33 1.99 1.93; O 2.13 1.75 1.67; O 2.14 2.01 -1.37; O -1.99 0.07 -2.74; O 3.40 -0.18 0.05", "imaginary_wavenumber_cm⁻¹": 1274}, "end": {"hydrogen_is": "a hydroxyl", "hydrogen": [{"nearest_O_Å": 0.973, "next_O_Å": 1.88, "between_those_O_Å": 2.77, "nearest_O's_metals": "Zn at 2.00 Å (4 O), Zn at 2.03 Å (5 O)", "Bader_charge_e": 0.58}], "trapped_electrons": {"of_the_highest_filled_level": "Zn with 3 O has 17% (and gains 0.43 e), Zn with 3 O has 16% (and gains 0.41 e)", "closest_of_those_metals": "Zn–Zn at 2.61 Å, against 3.42 in the perfect film"}}, "end_over_the_start_eV": {"r²SCAN": 0.11, "HSE06": 0.13, "DD-PBE0": 0.2, "HISS": 0.34, "HSE06, relaxed": 0.11}, "barrier_eV": {"r²SCAN": 1.11, "HSE06": 1.19, "DD-PBE0": 1.24, "HISS": 1.39, "HSE06, relaxed": 1.18}, "barrier's_range_across_methods": {"eV": 0.27, "percent_of_their_mean": 22}, "zero-point_change_eV": -0.08, "rates": {"100 °C": {"prefactor_THz": 870.0, "log10_of_the_rate_per_second": {"HSE06": -1.1, "DD-PBE0": -1.8, "HISS": -3.8, "HSE06, relaxed": -1.0}, "range_in_decades": 2.8, "H's_rate_over_D's": 3.9}, "250 °C": {"prefactor_THz": 290.0, "log10_of_the_rate_per_second": {"HSE06": 3.0, "DD-PBE0": 2.5, "HISS": 1.1, "HSE06, relaxed": 3.1}, "range_in_decades": 2.0, "H's_rate_over_D's": 2.2}, "400 °C": {"prefactor_THz": 190.0, "log10_of_the_rate_per_second": {"HSE06": 5.4, "DD-PBE0": 5.0, "HISS": 3.9, "HSE06, relaxed": 5.5}, "range_in_decades": 1.5, "H's_rate_over_D's": 1.8}}, "notes": ["At the saddle, in r²SCAN, the highest filled level lies over the conduction edge or within 0.3 eV of it, so in a larger cell the band may take its electrons.", "At the end, in r²SCAN and HSE06, the highest filled level lies over the conduction edge or within 0.3 eV of it, so in a larger cell the band may take its electrons."]}]}], "note_on_the_runs": "A run of rough relaxations has up to four, with the time of all and the steps of the longest.", "run_times": ["rough r²SCAN relaxations of a search, in our DFT code, 9 runs (155 atoms): 100 to 282 s each on 8 vCPUs (AMD EPYC, Intel Xeon).", "rough r²SCAN bands, with their saddles and descents, in our DFT code, 34 runs (155 atoms): 81 to 1,525 s each on 8 vCPUs (AMD EPYC, Intel Xeon).", "r²SCAN saddle search and single point, in our DFT code, 6 runs (155 atoms): 181 to 311 s each on 8 vCPUs (AMD EPYC, Intel Xeon).", "single points in HSE06, DD-PBE0, HISS, with the search for lower states, in our DFT code (155 atoms): 45 s on one H100.", "HSE06 saddle search and single point, in our DFT code (155 atoms): 41 s on one H100.", "r²SCAN relaxation and single point, in our DFT code, 5 runs (155 atoms): 127 to 173 s each on 8 vCPUs (AMD EPYC).", "single points in HSE06, DD-PBE0, HISS, with the search for lower states, in our DFT code, 9 runs (155 atoms): 34 to 82 s each on one H200.", "HSE06 relaxation and single point, in our DFT code (155 atoms): 21 s on one H100.", "the whole cell's rough r²SCAN force constants, by finite differences, in our DFT code, 6 runs (155 atoms): 134 to 148 s each on one H200.", "the whole cell's rough r²SCAN force constants, by finite differences, in our DFT code, 2 runs (155 atoms): 161 to 183 s each on one H100.", "HSE06 saddle search and single point, in our DFT code, 4 runs (155 atoms): 22 to 24 s each on one H200.", "HSE06 relaxation and single point, in our DFT code, 4 runs (155 atoms): 18 to 21 s each on one H200.", "single points in r²SCAN, HSE06, DD-PBE0, HISS, with the search for lower states, in our DFT code, 4 runs (155 atoms): 48 to 66 s each on one H100."]}